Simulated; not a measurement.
{"material": "amorphous Al₀.₇Nb₀.₃O₁.₈ on GaN", "family": "amorphous insulators on GaN and silicon carbide", "design": {"channel": "GaN", "host": "Al", "guest": "Nb", "share": 0.3, "nitrogen": 0}, "what": "one periodic stack of amorphous Al₀.₇Nb₀.₃O₁.₈ and GaN(0001), with two interfaces", "formula": "Al28Ga120Nb12H18N120O81", "method": "Quenched from the melt with the learned potential PET-MAD, and partly relaxed in r²SCAN with the channel's inner planes held. The barriers use this stack's line-up, HSE06 edges for the channel, and dielectric-dependent PBE0 edges for the vibrating glass. The channel is two mirrored halves, whose backs are capped with hydrogen and face each other across a gap.", "check_against_measurements": {"summary": "Barriers for holes were compared with 18 photoemission values from three groups, mostly of simple oxides on GaN. A change of insulator within one group's values was 0.63 eV off, against 1.03 eV for predicting no change, but among the metal oxides alone it was hardly better than predicting no change. Barriers for electrons failed the same check (1.6 eV off, no better than no change), and oxynitrides, the interface's own dipole and the other properties are unchecked.", "properties": {"barrier for holes": {"bar": "missed, with an error in a change of 0.63 eV, where 0.5 was allowed and predicting no change gives 1.03", "least_change_taken_as_resolved": "0.65 eV"}}, "failed": {"barrier for electrons": "an error in a change of 1.63 eV, against a bar of 0.50 and 1.60 for predicting no change"}}, "known_limit": "Against 12 measured cases on GaN and SiC, ten of this method's conduction edges were within about 0.8 eV, as often high as low. MgO's was about 3 eV too low, and that of an oxide of Al and Ti 1.5 eV too high. So a change in the barrier for electrons between insulators was no better than predicting none.", "caveats": ["By our own rule, a cell is partly crystallised if its cations' strongest Bragg peak is over half a perfect crystal's. Glassy ones have 0.15 to 0.4 of it, and some lie between.", "The hybrid's gaps of these glasses can miss those of real films by about 2 eV either way. Silica's is 9.9 eV against a measured 8.9 (Afanas'ev and Stesmans, 2000), and MgO's barriers on GaN are 2.3 eV for holes and 0.1 for electrons, against a measured 1.2 and 2.8 (Supardan and colleagues, 2019)."], "against_photoemission": "This very pair wasn't compared. In the check's Al₂O₃ on GaN, the insulator's conduction edge over the channel's valence edge is 0.13 eV above the median of 3 series of measurements (whose values span 0.8 eV), and the barrier for holes is within 0.1 eV of the median of 2 series of measurements (whose values span 0.8 eV). This design may miss by another amount.", "quench_ps": 13.8, "partly_crystallised": false, "strongest_bragg_peak_of_the_cations": 0.184, "barriers_ev": {"electrons": 1.36, "holes": 1.479}, "r2scan_gap_at_one_k_point_ev": 2.411, "largest_force_left_ev_angstrom": 0.144, "structure_from_learned_potential": {"lattice_angstrom": [[9.567, 5.524, 0.0], [-9.567, 5.524, 0.0], [0.0, 0.0, 45.745]], "sites_fractional": [["Ga", 0.9979, 0.4997, 0.6123], ["Ga", 0.1712, 0.8412, 0.6175], ["Ga", 0.9976, 0.0015, 0.6134], ["Ga", 0.151, 0.3366, 0.6143], ["Ga", 0.3326, 0.6628, 0.6163], ["Ga", 0.3381, 0.1731, 0.6125], ["Ga", 0.4954, 0.499, 0.6123], ["Ga", 0.6655, 0.827, 0.6123], ["Ga", 0.5081, 0.0001, 0.6117], ["Ga", 0.6677, 0.336, 0.612], ["Ga", 0.8348, 0.6644, 0.6136], ["Ga", 0.8462, 0.1704, 0.6106], ["N", 0.1693, 0.6741, 0.6025], ["N", 0.3389, 0.003, 0.6008], ["N", 0.1667, 0.1702, 0.6009], ["N", 0.3311, 0.4992, 0.5991], ["N", 0.4998, 0.8299, 0.5989], ["N", 0.501, 0.3359, 0.5982], ["N", 0.667, 0.6624, 0.5995], ["N", 0.8292, 0.9935, 0.5984], ["N", 0.6736, 0.1699, 0.6], ["N", 0.8326, 0.5024, 0.5981], ["N", 0.0033, 0.8348, 0.6007], ["N", 0.9969, 0.3406, 0.5954], ["Ga", 0.1678, 0.6683, 0.5581], ["Ga", 0.3333, 0.9997, 0.5572], ["Ga", 0.1666, 0.1679, 0.5574], ["Ga", 0.3327, 0.5002, 0.5569], ["Ga", 0.4995, 0.8318, 0.5565], ["Ga", 0.5, 0.3339, 0.556], ["Ga", 0.6668, 0.6657, 0.5566], ["Ga", 0.8328, 0.9987, 0.556], ["Ga", 0.6681, 0.1676, 0.5566], ["Ga", 0.8336, 0.5005, 0.5561], ["Ga", 0.0009, 0.8332, 0.5574], ["Ga", 0.0004, 0.3347, 0.5547], ["N", 0.0, 0.5, 0.5426], ["N", 0.1667, 0.8333, 0.5426], ["N", 0.0, 0.0, 0.5426], ["N", 0.1667, 0.3333, 0.5426], ["N", 0.3333, 0.6667, 0.5426], ["N", 0.3333, 0.1667, 0.5426], ["N", 0.5, 0.5, 0.5426], ["N", 0.6667, 0.8333, 0.5426], ["N", 0.5, 0.0, 0.5426], ["N", 0.6667, 0.3333, 0.5426], ["N", 0.8333, 0.6667, 0.5426], ["N", 0.8333, 0.1667, 0.5426], ["Ga", 0.0, 0.5, 0.4998], ["Ga", 0.1667, 0.8333, 0.4998], ["Ga", 0.0, 0.0, 0.4998], ["Ga", 0.1667, 0.3333, 0.4998], ["Ga", 0.3333, 0.6667, 0.4998], ["Ga", 0.3333, 0.1667, 0.4998], ["Ga", 0.5, 0.5, 0.4998], ["Ga", 0.6667, 0.8333, 0.4998], ["Ga", 0.5, 0.0, 0.4998], ["Ga", 0.6667, 0.3333, 0.4998], ["Ga", 0.8333, 0.6667, 0.4998], ["Ga", 0.8333, 0.1667, 0.4998], ["N", 0.1667, 0.6667, 0.4858], ["N", 0.3333, 1.0, 0.4858], ["N", 0.1667, 0.1667, 0.4858], ["N", 0.3333, 0.5, 0.4858], ["N", 0.5, 0.8333, 0.4858], ["N", 0.5, 0.3333, 0.4858], ["N", 0.6667, 0.6667, 0.4858], ["N", 0.8333, 1.0, 0.4858], ["N", 0.6667, 0.1667, 0.4858], ["N", 0.8333, 0.5, 0.4858], ["N", 0.0, 0.8333, 0.4858], ["N", 1.0, 0.3333, 0.4858], ["Ga", 0.1667, 0.6667, 0.443], ["Ga", 0.3333, 1.0, 0.443], ["Ga", 0.1667, 0.1667, 0.443], ["Ga", 0.3333, 0.5, 0.443], ["Ga", 0.5, 0.8333, 0.443], ["Ga", 0.5, 0.3333, 0.443], ["Ga", 0.6667, 0.6667, 0.443], ["Ga", 0.8333, 1.0, 0.443], ["Ga", 0.6667, 0.1667, 0.443], ["Ga", 0.8333, 0.5, 0.443], ["Ga", 0.0, 0.8333, 0.443], ["Ga", 1.0, 0.3333, 0.443], ["N", 0.0, 0.5, 0.429], ["N", 0.1667, 0.8333, 0.429], ["N", 0.0, 0.0, 0.429], ["N", 0.1667, 0.3333, 0.429], ["N", 0.3333, 0.6667, 0.429], ["N", 0.3333, 0.1667, 0.429], ["N", 0.5, 0.5, 0.429], ["N", 0.6667, 0.8333, 0.429], ["N", 0.5, 0.0, 0.429], ["N", 0.6667, 0.3333, 0.429], ["N", 0.8333, 0.6667, 0.429], ["N", 0.8333, 0.1667, 0.429], ["Ga", 0.0, 0.5, 0.3862], ["Ga", 0.1667, 0.8333, 0.3862], ["Ga", 0.0, 0.0, 0.3862], ["Ga", 0.1667, 0.3333, 0.3862], ["Ga", 0.3333, 0.6667, 0.3862], ["Ga", 0.3333, 0.1667, 0.3862], ["Ga", 0.5, 0.5, 0.3862], ["Ga", 0.6667, 0.8333, 0.3862], ["Ga", 0.5, 0.0, 0.3862], ["Ga", 0.6667, 0.3333, 0.3862], ["Ga", 0.8333, 0.6667, 0.3862], ["Ga", 0.8333, 0.1667, 0.3862], ["N", 0.1667, 0.6667, 0.3723], ["N", 0.3333, 1.0, 0.3723], ["N", 0.1667, 0.1667, 0.3723], ["N", 0.3333, 0.5, 0.3723], ["N", 0.5, 0.8333, 0.3723], ["N", 0.5, 0.3333, 0.3723], ["N", 0.6667, 0.6667, 0.3723], ["N", 0.8333, 1.0, 0.3723], ["N", 0.6667, 0.1667, 0.3723], ["N", 0.8333, 0.5, 0.3723], ["N", 0.0, 0.8333, 0.3723], ["N", 1.0, 0.3333, 0.3723], ["H", 0.3333, 1.0, 0.35], ["H", 0.1667, 0.1667, 0.35], ["H", 0.3333, 0.5, 0.35], ["H", 0.5, 0.8333, 0.35], ["H", 0.6667, 0.6667, 0.35], ["H", 0.6667, 0.1667, 0.35], ["H", 0.8333, 0.5, 0.35], ["H", 0.0, 0.8333, 0.35], ["H", 1.0, 0.3333, 0.35], ["Ga", 0.9977, 0.4999, 0.0039], ["Ga", 0.161, 0.8318, 0.9993], ["Ga", 0.9956, 0.0017, 0.0021], ["Ga", 0.1663, 0.3364, 0.0019], ["Ga", 0.3375, 0.6714, 0.9982], ["Ga", 0.3276, 0.1626, 0.9985], ["Ga", 0.4971, 0.4978, 0.0025], ["Ga", 0.6658, 0.8356, 0.9995], ["Ga", 0.4989, 0.9964, 0.9982], ["Ga", 0.6629, 0.3322, 0.998], ["Ga", 0.8271, 0.6641, 0.0013], ["Ga", 0.834, 0.1656, 1.0], ["N", 0.1687, 0.6698, 0.0132], ["N", 0.3303, 0.997, 0.0126], ["N", 0.1654, 0.1686, 0.0142], ["N", 0.3327, 0.5029, 0.0148], ["N", 0.4997, 0.8333, 0.0145], ["N", 0.493, 0.3272, 0.014], ["N", 0.6639, 0.6675, 0.0143], ["N", 0.8306, 0.0008, 0.0155], ["N", 0.6656, 0.1662, 0.0122], ["N", 0.829, 0.4983, 0.0152], ["N", 0.9962, 0.8323, 0.0142], ["N", 0.998, 0.3329, 0.0153], ["Ga", 0.1685, 0.6682, 0.0565], ["Ga", 0.3335, 0.9997, 0.0559], ["Ga", 0.1674, 0.1672, 0.0568], ["Ga", 0.3334, 0.5012, 0.057], ["Ga", 0.5001, 0.8334, 0.0564], ["Ga", 0.499, 0.3317, 0.0565], ["Ga", 0.6666, 0.6677, 0.0569], ["Ga", 0.8325, 0.0, 0.0572], ["Ga", 0.6664, 0.1666, 0.0556], ["Ga", 0.8317, 0.4992, 0.0572], ["Ga", 0.9998, 0.8329, 0.0569], ["Ga", 0.9994, 0.3324, 0.0574], ["N", 0.0, 0.5, 0.0708], ["N", 0.1667, 0.8333, 0.0708], ["N", 0.0, 0.0, 0.0708], ["N", 0.1667, 0.3333, 0.0708], ["N", 0.3333, 0.6667, 0.0708], ["N", 0.3333, 0.1667, 0.0708], ["N", 0.5, 0.5, 0.0708], ["N", 0.6667, 0.8333, 0.0708], ["N", 0.5, 0.0, 0.0708], ["N", 0.6667, 0.3333, 0.0708], ["N", 0.8333, 0.6667, 0.0708], ["N", 0.8333, 0.1667, 0.0708], ["Ga", 0.0, 0.5, 0.1135], ["Ga", 0.1667, 0.8333, 0.1135], ["Ga", 0.0, 0.0, 0.1135], ["Ga", 0.1667, 0.3333, 0.1135], ["Ga", 0.3333, 0.6667, 0.1135], ["Ga", 0.3333, 0.1667, 0.1135], ["Ga", 0.5, 0.5, 0.1135], ["Ga", 0.6667, 0.8333, 0.1135], ["Ga", 0.5, 0.0, 0.1135], ["Ga", 0.6667, 0.3333, 0.1135], ["Ga", 0.8333, 0.6667, 0.1135], ["Ga", 0.8333, 0.1667, 0.1135], ["N", 0.1667, 0.6667, 0.1275], ["N", 0.3333, 1.0, 0.1275], ["N", 0.1667, 0.1667, 0.1275], ["N", 0.3333, 0.5, 0.1275], ["N", 0.5, 0.8333, 0.1275], ["N", 0.5, 0.3333, 0.1275], ["N", 0.6667, 0.6667, 0.1275], ["N", 0.8333, 1.0, 0.1275], ["N", 0.6667, 0.1667, 0.1275], ["N", 0.8333, 0.5, 0.1275], ["N", 0.0, 0.8333, 0.1275], ["N", 1.0, 0.3333, 0.1275], ["Ga", 0.1667, 0.6667, 0.1703], ["Ga", 0.3333, 1.0, 0.1703], ["Ga", 0.1667, 0.1667, 0.1703], ["Ga", 0.3333, 0.5, 0.1703], ["Ga", 0.5, 0.8333, 0.1703], ["Ga", 0.5, 0.3333, 0.1703], ["Ga", 0.6667, 0.6667, 0.1703], ["Ga", 0.8333, 1.0, 0.1703], ["Ga", 0.6667, 0.1667, 0.1703], ["Ga", 0.8333, 0.5, 0.1703], ["Ga", 0.0, 0.8333, 0.1703], ["Ga", 1.0, 0.3333, 0.1703], ["N", 0.0, 0.5, 0.1843], ["N", 0.1667, 0.8333, 0.1843], ["N", 0.0, 0.0, 0.1843], ["N", 0.1667, 0.3333, 0.1843], ["N", 0.3333, 0.6667, 0.1843], ["N", 0.3333, 0.1667, 0.1843], ["N", 0.5, 0.5, 0.1843], ["N", 0.6667, 0.8333, 0.1843], ["N", 0.5, 0.0, 0.1843], ["N", 0.6667, 0.3333, 0.1843], ["N", 0.8333, 0.6667, 0.1843], ["N", 0.8333, 0.1667, 0.1843], ["Ga", 0.0, 0.5, 0.2271], ["Ga", 0.1667, 0.8333, 0.2271], ["Ga", 0.0, 0.0, 0.2271], ["Ga", 0.1667, 0.3333, 0.2271], ["Ga", 0.3333, 0.6667, 0.2271], ["Ga", 0.3333, 0.1667, 0.2271], ["Ga", 0.5, 0.5, 0.2271], ["Ga", 0.6667, 0.8333, 0.2271], ["Ga", 0.5, 0.0, 0.2271], ["Ga", 0.6667, 0.3333, 0.2271], ["Ga", 0.8333, 0.6667, 0.2271], ["Ga", 0.8333, 0.1667, 0.2271], ["N", 0.1667, 0.6667, 0.2411], ["N", 0.3333, 1.0, 0.2411], ["N", 0.1667, 0.1667, 0.2411], ["N", 0.3333, 0.5, 0.2411], ["N", 0.5, 0.8333, 0.2411], ["N", 0.5, 0.3333, 0.2411], ["N", 0.6667, 0.6667, 0.2411], ["N", 0.8333, 1.0, 0.2411], ["N", 0.6667, 0.1667, 0.2411], ["N", 0.8333, 0.5, 0.2411], ["N", 0.0, 0.8333, 0.2411], ["N", 1.0, 0.3333, 0.2411], ["H", 0.3333, 1.0, 0.2634], ["H", 0.1667, 0.1667, 0.2634], ["H", 0.3333, 0.5, 0.2634], ["H", 0.5, 0.8333, 0.2634], ["H", 0.6667, 0.6667, 0.2634], ["H", 0.6667, 0.1667, 0.2634], ["H", 0.8333, 0.5, 0.2634], ["H", 0.0, 0.8333, 0.2634], ["H", 1.0, 0.3333, 0.2634], ["O", 0.9911, 0.9651, 0.6551], ["Nb", 0.5859, 0.8856, 0.678], ["O", 0.3953, 0.3881, 0.8018], ["O", 0.4752, 0.4296, 0.8572], ["O", 0.8947, 0.4596, 0.7022], ["O", 0.0066, 0.3812, 0.9112], ["O", 0.0881, 0.415, 0.8538], ["O", 0.1961, 0.8895, 0.6585], ["O", 0.0093, 0.4269, 0.7545], ["O", 0.6462, 0.3539, 0.6515], ["O", 0.6923, 0.8125, 0.6538], ["O", 0.3254, 0.4384, 0.9118], ["O", 0.8688, 0.1256, 0.75], ["Al", 0.0101, 0.3536, 0.948], ["O", 0.1366, 0.7859, 0.7275], ["Nb", 0.286, 0.7162, 0.8379], ["O", 0.3123, 0.8898, 0.844], ["O", 0.5715, 0.9937, 0.6505], ["Al", 0.1634, 0.5417, 0.7767], ["O", 0.4352, 0.0283, 0.7542], ["O", 0.1524, 0.6608, 0.8727], ["Nb", 0.5375, 0.8834, 0.9281], ["O", 0.2692, 0.1088, 0.9597], ["O", 0.811, 0.6298, 0.9607], ["Al", 0.2368, 0.8327, 0.6942], ["Al", 0.6679, 0.178, 0.8182], ["Al", 0.7936, 0.4853, 0.6732], ["O", 0.6861, 0.3504, 0.747], ["O", 0.4712, 0.4866, 0.6536], ["O", 0.1001, 0.8025, 0.9577], ["O", 0.8468, 0.7322, 0.8754], ["Al", 0.6385, 0.4904, 0.9454], ["Al", 0.3498, 0.4274, 0.769], ["O", 0.447, 0.172, 0.8607], ["Al", 0.8695, 0.4555, 0.7403], ["O", 0.8301, 0.4581, 0.8657], ["O", 0.1353, 0.1506, 0.6901], ["Nb", 0.062, 0.0009, 0.7998], ["O", 0.1581, 0.9856, 0.7628], ["Al", 0.2127, 0.0545, 0.6732], ["O", 0.7485, 0.9635, 0.8068], ["Al", 0.7908, 0.5651, 0.8883], ["O", 0.8955, 0.6133, 0.7547], ["Al", 0.8221, 0.129, 0.7135], ["O", 0.5146, 0.5252, 0.7486], ["O", 0.973, 0.2602, 0.6965], ["Nb", 0.0024, 0.4905, 0.8809], ["Al", 0.4458, 0.0163, 0.8664], ["O", 0.7144, 0.0158, 0.9174], ["Al", 0.9765, 0.113, 0.6728], ["O", 0.9797, 0.999, 0.9622], ["Al", 0.628, 0.9063, 0.8343], ["O", 0.3297, 0.5842, 0.761], ["O", 0.1818, 0.9878, 0.9018], ["Al", 0.843, 0.8095, 0.6716], ["O", 0.3665, 0.6687, 0.9584], ["O", 0.4033, 0.3326, 0.7039], ["O", 0.5659, 0.2563, 0.8076], ["O", 0.6436, 0.0612, 0.7101], ["Al", 0.3103, 0.0711, 0.7419], ["O", 0.9271, 0.461, 0.6506], ["O", 0.4914, 0.4961, 0.9615], ["O", 0.2495, 0.4618, 0.695], ["Nb", 0.8889, 0.9134, 0.8707], ["Al", 0.345, 0.5069, 0.9472], ["O", 0.6371, 0.5177, 0.9077], ["Al", 0.035, 0.2686, 0.764], ["O", 0.1966, 0.3017, 0.7469], ["O", 0.3594, 0.6096, 0.8629], ["O", 0.3535, 0.1917, 0.6531], ["O", 0.1609, 0.6495, 0.6846], ["O", 0.1314, 0.3865, 0.7952], ["Al", 0.2362, 0.3081, 0.709], ["O", 0.5982, 0.0476, 0.8448], ["O", 0.5335, 0.7121, 0.9107], ["Nb", 0.4579, 0.5542, 0.8856], ["O", 0.4639, 0.7805, 0.8219], ["Al", 0.8403, 0.009, 0.9416], ["O", 0.9368, 0.974, 0.9111], ["O", 0.896, 0.8079, 0.7083], ["O", 0.9918, 0.4959, 0.963], ["O", 0.5803, 0.8614, 0.7519], ["Nb", 0.4222, 0.2774, 0.8307], ["Al", 0.5538, 0.4008, 0.7303], ["Nb", 0.9839, 0.7954, 0.7425], ["O", 0.0178, 0.1425, 0.7942], ["O", 0.1745, 0.381, 0.9619], ["O", 0.4504, 0.9262, 0.8978], ["Al", 0.9628, 0.6278, 0.9476], ["O", 0.1744, 0.6547, 0.804], ["Al", 0.407, 0.5751, 0.6759], ["O", 0.2828, 0.0223, 0.7049], ["Nb", 0.005, 0.262, 0.8296], ["O", 0.8481, 0.2718, 0.8228], ["O", 0.6524, 0.4651, 0.6971], ["Nb", 0.0663, 0.4649, 0.679], ["Nb", 0.1223, 0.9775, 0.9372], ["O", 0.2445, 0.1247, 0.8179], ["O", 0.8088, 0.994, 0.6899], ["O", 0.9735, 0.1905, 0.6404], ["Al", 0.5019, 0.3568, 0.6707], ["O", 0.9707, 0.1223, 0.8553], ["O", 0.4876, 0.9624, 0.9593], ["Al", 0.5029, 0.9503, 0.7328], ["O", 0.4294, 0.2468, 0.7532], ["O", 0.6901, 0.8738, 0.9607], ["Al", 0.7209, 0.006, 0.7732], ["O", 0.5242, 0.6962, 0.703], ["O", 0.8878, 0.1826, 0.9603], ["Al", 0.5611, 0.2074, 0.7685], ["O", 0.9336, 0.5903, 0.9113], ["O", 0.9915, 0.9111, 0.8346], ["O", 0.1637, 0.469, 0.6436], ["O", 0.4183, 0.7135, 0.6543], ["O", 0.6611, 0.1256, 0.781], ["O", 0.7082, 0.8662, 0.8629], ["O", 0.916, 0.8583, 0.7753], ["Al", 0.496, 0.6755, 0.7415], ["O", 0.6431, 0.3483, 0.9597], ["O", 0.835, 0.6568, 0.6555], ["O", 0.4083, 0.8552, 0.7023]]}, "structure_after_r2scan": {"lattice_angstrom": [[9.567, 5.524, 0.0], [-9.567, 5.524, 0.0], [0.0, 0.0, 45.745]], "sites_fractional": [["Ga", 1.0, 0.4991, 0.6124], ["Ga", 0.1728, 0.8405, 0.6174], ["Ga", 0.9981, 0.999, 0.6133], ["Ga", 0.1523, 0.3358, 0.6143], ["Ga", 0.3338, 0.6612, 0.6164], ["Ga", 0.3403, 0.1725, 0.6124], ["Ga", 0.4975, 0.4981, 0.6123], ["Ga", 0.6666, 0.8262, 0.6124], ["Ga", 0.5097, 0.999, 0.6119], ["Ga", 0.6697, 0.3355, 0.612], ["Ga", 0.8362, 0.6634, 0.6138], ["Ga", 0.8476, 0.1695, 0.611], ["N", 0.1709, 0.6734, 0.6024], ["N", 0.3405, 0.0022, 0.6008], ["N", 0.1678, 0.1691, 0.6011], ["N", 0.3331, 0.4985, 0.5991], ["N", 0.5013, 0.8292, 0.5989], ["N", 0.503, 0.3354, 0.5981], ["N", 0.6687, 0.6619, 0.5995], ["N", 0.8305, 0.993, 0.5984], ["N", 0.675, 0.1691, 0.6001], ["N", 0.8346, 0.5019, 0.5981], ["N", 0.0047, 0.8332, 0.6006], ["N", 0.9983, 0.3395, 0.5954], ["Ga", 0.1681, 0.6683, 0.5581], ["Ga", 0.3336, 0.9995, 0.5572], ["Ga", 0.1667, 0.1679, 0.5574], ["Ga", 0.333, 0.5001, 0.557], ["Ga", 0.4998, 0.8318, 0.5567], ["Ga", 0.5003, 0.3341, 0.556], ["Ga", 0.6671, 0.6657, 0.5567], ["Ga", 0.8327, 0.9986, 0.5561], ["Ga", 0.6683, 0.1675, 0.5567], ["Ga", 0.8338, 0.5007, 0.5562], ["Ga", 0.001, 0.8328, 0.5574], ["Ga", 0.0005, 0.3347, 0.5548], ["N", 0.0, 0.5, 0.5426], ["N", 0.1667, 0.8333, 0.5426], ["N", 0.0, 0.0, 0.5426], ["N", 0.1667, 0.3333, 0.5426], ["N", 0.3333, 0.6667, 0.5426], ["N", 0.3333, 0.1667, 0.5426], ["N", 0.5, 0.5, 0.5426], ["N", 0.6667, 0.8333, 0.5426], ["N", 0.5, 0.0, 0.5426], ["N", 0.6667, 0.3333, 0.5426], ["N", 0.8333, 0.6667, 0.5426], ["N", 0.8333, 0.1667, 0.5426], ["Ga", 0.0, 0.5, 0.4998], ["Ga", 0.1667, 0.8333, 0.4998], ["Ga", 0.0, 0.0, 0.4998], ["Ga", 0.1667, 0.3333, 0.4998], ["Ga", 0.3333, 0.6667, 0.4998], ["Ga", 0.3333, 0.1667, 0.4998], ["Ga", 0.5, 0.5, 0.4998], ["Ga", 0.6667, 0.8333, 0.4998], ["Ga", 0.5, 0.0, 0.4998], ["Ga", 0.6667, 0.3333, 0.4998], ["Ga", 0.8333, 0.6667, 0.4998], ["Ga", 0.8333, 0.1667, 0.4998], ["N", 0.1667, 0.6667, 0.4858], ["N", 0.3333, 1.0, 0.4858], ["N", 0.1667, 0.1667, 0.4858], ["N", 0.3333, 0.5, 0.4858], ["N", 0.5, 0.8333, 0.4858], ["N", 0.5, 0.3333, 0.4858], ["N", 0.6667, 0.6667, 0.4858], ["N", 0.8333, 1.0, 0.4858], ["N", 0.6667, 0.1667, 0.4858], ["N", 0.8333, 0.5, 0.4858], ["N", 0.0, 0.8333, 0.4858], ["N", 1.0, 0.3333, 0.4858], ["Ga", 0.1667, 0.6667, 0.443], ["Ga", 0.3333, 1.0, 0.443], ["Ga", 0.1667, 0.1667, 0.443], ["Ga", 0.3333, 0.5, 0.443], ["Ga", 0.5, 0.8333, 0.443], ["Ga", 0.5, 0.3333, 0.443], ["Ga", 0.6667, 0.6667, 0.443], ["Ga", 0.8333, 1.0, 0.443], ["Ga", 0.6667, 0.1667, 0.443], ["Ga", 0.8333, 0.5, 0.443], ["Ga", 0.0, 0.8333, 0.443], ["Ga", 1.0, 0.3333, 0.443], ["N", 0.0, 0.5, 0.429], ["N", 0.1667, 0.8333, 0.429], ["N", 0.0, 0.0, 0.429], ["N", 0.1667, 0.3333, 0.429], ["N", 0.3333, 0.6667, 0.429], ["N", 0.3333, 0.1667, 0.429], ["N", 0.5, 0.5, 0.429], ["N", 0.6667, 0.8333, 0.429], ["N", 0.5, 0.0, 0.429], ["N", 0.6667, 0.3333, 0.429], ["N", 0.8333, 0.6667, 0.429], ["N", 0.8333, 0.1667, 0.429], ["Ga", 0.0, 0.5, 0.3862], ["Ga", 0.1667, 0.8333, 0.3862], ["Ga", 0.0, 0.0, 0.3862], ["Ga", 0.1667, 0.3333, 0.3862], ["Ga", 0.3333, 0.6667, 0.3862], ["Ga", 0.3333, 0.1667, 0.3862], ["Ga", 0.5, 0.5, 0.3862], ["Ga", 0.6667, 0.8333, 0.3862], ["Ga", 0.5, 0.0, 0.3862], ["Ga", 0.6667, 0.3333, 0.3862], ["Ga", 0.8333, 0.6667, 0.3862], ["Ga", 0.8333, 0.1667, 0.3862], ["N", 0.1667, 0.6667, 0.3723], ["N", 0.3333, 1.0, 0.3723], ["N", 0.1667, 0.1667, 0.3723], ["N", 0.3333, 0.5, 0.3723], ["N", 0.5, 0.8333, 0.3723], ["N", 0.5, 0.3333, 0.3723], ["N", 0.6667, 0.6667, 0.3723], ["N", 0.8333, 1.0, 0.3723], ["N", 0.6667, 0.1667, 0.3723], ["N", 0.8333, 0.5, 0.3723], ["N", 0.0, 0.8333, 0.3723], ["N", 1.0, 0.3333, 0.3723], ["H", 0.3333, 1.0, 0.35], ["H", 0.1667, 0.1667, 0.35], ["H", 0.3333, 0.5, 0.35], ["H", 0.5, 0.8333, 0.35], ["H", 0.6667, 0.6667, 0.35], ["H", 0.6667, 0.1667, 0.35], ["H", 0.8333, 0.5, 0.35], ["H", 0.0, 0.8333, 0.35], ["H", 1.0, 0.3333, 0.35], ["Ga", 0.9973, 0.4989, 0.0038], ["Ga", 0.1602, 0.8311, 0.9989], ["Ga", 0.9941, 0.9982, 0.0032], ["Ga", 0.166, 0.3358, 0.0019], ["Ga", 0.3381, 0.6706, 0.9979], ["Ga", 0.3252, 0.161, 0.9972], ["Ga", 0.4976, 0.497, 0.0025], ["Ga", 0.6652, 0.8348, 0.9997], ["Ga", 0.4979, 0.995, 0.9978], ["Ga", 0.6618, 0.3305, 0.998], ["Ga", 0.8268, 0.6633, 0.0012], ["Ga", 0.8344, 0.1655, 0.0003], ["N", 0.169, 0.6694, 0.0129], ["N", 0.3294, 0.997, 0.0119], ["N", 0.1647, 0.1673, 0.0139], ["N", 0.3329, 0.5023, 0.0147], ["N", 0.499, 0.8326, 0.0144], ["N", 0.4915, 0.3252, 0.0137], ["N", 0.664, 0.6669, 0.0143], ["N", 0.8297, 0.0003, 0.0157], ["N", 0.6651, 0.1647, 0.0121], ["N", 0.8286, 0.4972, 0.015], ["N", 0.996, 0.8297, 0.0146], ["N", 0.9984, 0.3327, 0.0153], ["Ga", 0.1686, 0.6683, 0.0563], ["Ga", 0.3333, 0.9999, 0.0556], ["Ga", 0.1677, 0.1673, 0.0567], ["Ga", 0.3335, 0.5013, 0.057], ["Ga", 0.4999, 0.8333, 0.0564], ["Ga", 0.4986, 0.3313, 0.0563], ["Ga", 0.6667, 0.6676, 0.0569], ["Ga", 0.8321, 0.0, 0.0574], ["Ga", 0.6662, 0.1663, 0.0556], ["Ga", 0.8316, 0.4991, 0.0571], ["Ga", 0.9996, 0.8322, 0.0571], ["Ga", 0.9995, 0.3325, 0.0576], ["N", 0.0, 0.5, 0.0708], ["N", 0.1667, 0.8333, 0.0708], ["N", 0.0, 0.0, 0.0708], ["N", 0.1667, 0.3333, 0.0708], ["N", 0.3333, 0.6667, 0.0708], ["N", 0.3333, 0.1667, 0.0708], ["N", 0.5, 0.5, 0.0708], ["N", 0.6667, 0.8333, 0.0708], ["N", 0.5, 0.0, 0.0708], ["N", 0.6667, 0.3333, 0.0708], ["N", 0.8333, 0.6667, 0.0708], ["N", 0.8333, 0.1667, 0.0708], ["Ga", 0.0, 0.5, 0.1135], ["Ga", 0.1667, 0.8333, 0.1135], ["Ga", 0.0, 0.0, 0.1135], ["Ga", 0.1667, 0.3333, 0.1135], ["Ga", 0.3333, 0.6667, 0.1135], ["Ga", 0.3333, 0.1667, 0.1135], ["Ga", 0.5, 0.5, 0.1135], ["Ga", 0.6667, 0.8333, 0.1135], ["Ga", 0.5, 0.0, 0.1135], ["Ga", 0.6667, 0.3333, 0.1135], ["Ga", 0.8333, 0.6667, 0.1135], ["Ga", 0.8333, 0.1667, 0.1135], ["N", 0.1667, 0.6667, 0.1275], ["N", 0.3333, 1.0, 0.1275], ["N", 0.1667, 0.1667, 0.1275], ["N", 0.3333, 0.5, 0.1275], ["N", 0.5, 0.8333, 0.1275], ["N", 0.5, 0.3333, 0.1275], ["N", 0.6667, 0.6667, 0.1275], ["N", 0.8333, 1.0, 0.1275], ["N", 0.6667, 0.1667, 0.1275], ["N", 0.8333, 0.5, 0.1275], ["N", 0.0, 0.8333, 0.1275], ["N", 1.0, 0.3333, 0.1275], ["Ga", 0.1667, 0.6667, 0.1703], ["Ga", 0.3333, 1.0, 0.1703], ["Ga", 0.1667, 0.1667, 0.1703], ["Ga", 0.3333, 0.5, 0.1703], ["Ga", 0.5, 0.8333, 0.1703], ["Ga", 0.5, 0.3333, 0.1703], ["Ga", 0.6667, 0.6667, 0.1703], ["Ga", 0.8333, 1.0, 0.1703], ["Ga", 0.6667, 0.1667, 0.1703], ["Ga", 0.8333, 0.5, 0.1703], ["Ga", 0.0, 0.8333, 0.1703], ["Ga", 1.0, 0.3333, 0.1703], ["N", 0.0, 0.5, 0.1843], ["N", 0.1667, 0.8333, 0.1843], ["N", 0.0, 0.0, 0.1843], ["N", 0.1667, 0.3333, 0.1843], ["N", 0.3333, 0.6667, 0.1843], ["N", 0.3333, 0.1667, 0.1843], ["N", 0.5, 0.5, 0.1843], ["N", 0.6667, 0.8333, 0.1843], ["N", 0.5, 0.0, 0.1843], ["N", 0.6667, 0.3333, 0.1843], ["N", 0.8333, 0.6667, 0.1843], ["N", 0.8333, 0.1667, 0.1843], ["Ga", 0.0, 0.5, 0.2271], ["Ga", 0.1667, 0.8333, 0.2271], ["Ga", 0.0, 0.0, 0.2271], ["Ga", 0.1667, 0.3333, 0.2271], ["Ga", 0.3333, 0.6667, 0.2271], ["Ga", 0.3333, 0.1667, 0.2271], ["Ga", 0.5, 0.5, 0.2271], ["Ga", 0.6667, 0.8333, 0.2271], ["Ga", 0.5, 0.0, 0.2271], ["Ga", 0.6667, 0.3333, 0.2271], ["Ga", 0.8333, 0.6667, 0.2271], ["Ga", 0.8333, 0.1667, 0.2271], ["N", 0.1667, 0.6667, 0.2411], ["N", 0.3333, 1.0, 0.2411], ["N", 0.1667, 0.1667, 0.2411], ["N", 0.3333, 0.5, 0.2411], ["N", 0.5, 0.8333, 0.2411], ["N", 0.5, 0.3333, 0.2411], ["N", 0.6667, 0.6667, 0.2411], ["N", 0.8333, 1.0, 0.2411], ["N", 0.6667, 0.1667, 0.2411], ["N", 0.8333, 0.5, 0.2411], ["N", 0.0, 0.8333, 0.2411], ["N", 1.0, 0.3333, 0.2411], ["H", 0.3333, 1.0, 0.2634], ["H", 0.1667, 0.1667, 0.2634], ["H", 0.3333, 0.5, 0.2634], ["H", 0.5, 0.8333, 0.2634], ["H", 0.6667, 0.6667, 0.2634], ["H", 0.6667, 0.1667, 0.2634], ["H", 0.8333, 0.5, 0.2634], ["H", 0.0, 0.8333, 0.2634], ["H", 1.0, 0.3333, 0.2634], ["O", 0.9852, 0.9598, 0.6542], ["Nb", 0.5886, 0.8838, 0.6782], ["O", 0.4054, 0.3839, 0.8018], ["O", 0.4831, 0.4205, 0.8573], ["O", 0.9001, 0.4554, 0.7024], ["O", 0.0138, 0.3814, 0.9106], ["O", 0.0888, 0.4299, 0.8509], ["O", 0.2002, 0.8884, 0.6587], ["O", 0.0149, 0.4212, 0.7554], ["O", 0.6525, 0.3549, 0.6514], ["O", 0.6921, 0.809, 0.6537], ["O", 0.3288, 0.4246, 0.9129], ["O", 0.8743, 0.1177, 0.7502], ["Al", 0.0118, 0.3529, 0.9475], ["O", 0.14, 0.7837, 0.7274], ["Nb", 0.2962, 0.7056, 0.8398], ["O", 0.3233, 0.8812, 0.8433], ["O", 0.573, 0.9911, 0.6507], ["Al", 0.1727, 0.5381, 0.7768], ["O", 0.4383, 0.02, 0.7553], ["O", 0.1644, 0.6658, 0.8752], ["Nb", 0.5347, 0.8751, 0.9285], ["O", 0.2639, 0.1106, 0.9576], ["O", 0.81, 0.6264, 0.9606], ["Al", 0.2411, 0.8292, 0.6946], ["Al", 0.6796, 0.1714, 0.818], ["Al", 0.7996, 0.4842, 0.6735], ["O", 0.6932, 0.3433, 0.747], ["O", 0.4743, 0.4837, 0.6535], ["O", 0.0972, 0.8038, 0.9574], ["O", 0.8608, 0.7413, 0.8801], ["Al", 0.6393, 0.4866, 0.9454], ["Al", 0.3521, 0.4219, 0.7696], ["O", 0.4476, 0.1604, 0.8601], ["Al", 0.8761, 0.451, 0.7407], ["O", 0.8406, 0.4688, 0.8645], ["O", 0.1413, 0.1457, 0.689], ["Nb", 0.0699, 0.9966, 0.8002], ["O", 0.1595, 0.9834, 0.7616], ["Al", 0.2288, 0.0565, 0.6739], ["O", 0.7519, 0.948, 0.8067], ["Al", 0.7965, 0.5667, 0.8886], ["O", 0.9005, 0.609, 0.7544], ["Al", 0.8264, 0.1226, 0.7141], ["O", 0.5182, 0.518, 0.7486], ["O", 0.9778, 0.2548, 0.6972], ["Nb", 0.01, 0.4959, 0.8809], ["Al", 0.4539, 0.0084, 0.8657], ["O", 0.7097, 0.0104, 0.9178], ["Al", 0.98, 0.1085, 0.6725], ["O", 0.969, 0.9814, 0.9637], ["Al", 0.6499, 0.907, 0.8371], ["O", 0.3361, 0.5804, 0.7601], ["O", 0.1412, 0.9639, 0.8989], ["Al", 0.8435, 0.8072, 0.6719], ["O", 0.3689, 0.6659, 0.958], ["O", 0.408, 0.3257, 0.7038], ["O", 0.579, 0.2524, 0.8077], ["O", 0.6471, 0.0539, 0.7107], ["Al", 0.3166, 0.0663, 0.7425], ["O", 0.9331, 0.4617, 0.6508], ["O", 0.4939, 0.4946, 0.9617], ["O", 0.2529, 0.4551, 0.6943], ["Nb", 0.9304, 0.9269, 0.8735], ["Al", 0.3467, 0.503, 0.9472], ["O", 0.64, 0.5136, 0.9076], ["Al", 0.0413, 0.2611, 0.7642], ["O", 0.2023, 0.2955, 0.7463], ["O", 0.3495, 0.5801, 0.8636], ["O", 0.3631, 0.1912, 0.6529], ["O", 0.1661, 0.6451, 0.6853], ["O", 0.151, 0.3841, 0.7943], ["Al", 0.2411, 0.3023, 0.7087], ["O", 0.6106, 0.045, 0.8454], ["O", 0.5308, 0.7045, 0.9094], ["Nb", 0.4589, 0.5397, 0.8864], ["O", 0.4821, 0.7718, 0.8289], ["Al", 0.8375, 0.0095, 0.9424], ["O", 0.9516, 0.0031, 0.9137], ["O", 0.8971, 0.8056, 0.7087], ["O", 0.9925, 0.4941, 0.9629], ["O", 0.5867, 0.8543, 0.752], ["Nb", 0.4327, 0.2718, 0.8302], ["Al", 0.5585, 0.3938, 0.7306], ["Nb", 0.9869, 0.7923, 0.7425], ["O", 0.0241, 0.1374, 0.794], ["O", 0.1752, 0.3798, 0.9619], ["O", 0.4504, 0.9169, 0.8975], ["Al", 0.9635, 0.6269, 0.9479], ["O", 0.1936, 0.6514, 0.8045], ["Al", 0.4099, 0.573, 0.6756], ["O", 0.2952, 0.0208, 0.7052], ["Nb", 0.0283, 0.2672, 0.8296], ["O", 0.8604, 0.2533, 0.8217], ["O", 0.6579, 0.4611, 0.6976], ["Nb", 0.0702, 0.4607, 0.6794], ["Nb", 0.1103, 0.9771, 0.9368], ["O", 0.2569, 0.1191, 0.8154], ["O", 0.8112, 0.9896, 0.6897], ["O", 0.9736, 0.1911, 0.641], ["Al", 0.5092, 0.3566, 0.6709], ["O", 0.0204, 0.1405, 0.8556], ["O", 0.4841, 0.9579, 0.959], ["Al", 0.5069, 0.9432, 0.7338], ["O", 0.4377, 0.2409, 0.7534], ["O", 0.687, 0.8692, 0.9607], ["Al", 0.7275, 0.997, 0.7737], ["O", 0.5283, 0.6919, 0.7027], ["O", 0.8894, 0.1819, 0.9605], ["Al", 0.5686, 0.2007, 0.7687], ["O", 0.9343, 0.5849, 0.9119], ["O", 0.0072, 0.9071, 0.8354], ["O", 0.1669, 0.4688, 0.6435], ["O", 0.4203, 0.7113, 0.6543], ["O", 0.667, 0.1163, 0.7809], ["O", 0.7576, 0.8999, 0.8644], ["O", 0.9225, 0.8505, 0.7764], ["Al", 0.5025, 0.6691, 0.7413], ["O", 0.6433, 0.3439, 0.9594], ["O", 0.8372, 0.655, 0.6556], ["O", 0.412, 0.8507, 0.7029]]}, "definitions": "The barrier for holes is the channel's valence edge less the insulator's, and that for electrons is the insulator's conduction edge less the channel's. By our own rule, the glass's valence edge passes over one filled level for every 20 anions, which in oxides usually puts it 0.2 to 0.7 eV under the highest, and with nitrogen can put it further. Its conduction edge passes over up to as many empty levels that are spread over fewer than ten atoms.", "run_times": ["r²SCAN and HSE06 on the channel's crystal (4 atoms): 11 s on 16 vCPUs (Intel Xeon).", "melt, quench and vibrations of the glass with PET-MAD, 6 runs (112 atoms): 2,189 to 4,916 s each on 4 vCPUs (AMD EPYC).", "r²SCAN relaxation of the glass in the DFT code, 6 runs (112 atoms): 214 to 673 s each on 16 vCPUs (AMD EPYC, Intel Xeon).", "levels of the glass in the DFT code, once with HSE06 and twice with dielectric-dependent PBE0, 6 runs (112 atoms): 176 to 560 s each on 16 vCPUs (AMD EPYC, Intel Xeon).", "melt and quench of the insulator on the channel with PET-MAD, 10 runs (289 atoms): 715 to 1,862 s each on 16 vCPUs (AMD EPYC, Intel Xeon).", "r²SCAN relaxation of the stack in the DFT code, 10 runs (379 atoms): 318 to 769 s each on 16 vCPUs (AMD EPYC, Intel Xeon)."]}